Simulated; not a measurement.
{"formula": "Ag4Te3Se2", "space_group": "C2/m", "property": "band gap", "method": {"name": "HSE06, without phonons or spin–orbit coupling, but for the values that name the coupling", "program": "dft", "known_error": "In our tests HSE06 closed several narrow gaps, of up to 0.3 eV, and an optical one of 0.75 eV. A zero can also be false where the real crystal has a lower symmetry."}, "notes": ["The calculation keeps the crystal's symmetry, so it could miss a gap that needs orbitals or charges to order, or atoms to pair."], "caution": "The crystal's structure or ground state is in some doubt; see the notes after the results.", "structure": {"cell": {"a": 10.527, "b": 4.4, "c": 11.207, "beta": 112.79}, "sites": [["Ag", "4i", 0.0954, 0, 0.4328], ["Ag", "4i", 0.6311, 0, 0.9273], ["Te", "2a", 0, 0, 0], ["Te", "4i", 0.1457, 0, 0.7738], ["Se", "4i", 0.3073, 0, 0.6498]], "relaxed_in": "r²SCAN+rVV10", "starting_structure": "a calculated one from the Alexandria database"}, "values": {"band_gap_eV": 0.0, "band_gap_with_spin_orbit_eV": 0.0}, "ground_state": {"method": "r²SCAN+rVV10", "program": "dft", "energy_above_hull_meV_per_atom": 137, "band_gap_eV": 0.0, "band_gap_with_spin_orbit_eV": 0.0, "magnetic_order": "none"}, "notes_on_the_results": {"notes": ["When HSE06 is made self-consistent with spin–orbit coupling, there is still no gap.", "The remaining notes are on the crystal's structure and ground state.", "The crystal's relaxation moved far from the starting structure."]}, "run_times": {"this_property": ["HSE06 single point with band energies (9 atoms, 100 k-points, bands at 9 k-points): 50 s on 16 vCPUs (AMD EPYC).", "HSE06 single point (9 atoms, 100 k-points): 30 s on 16 vCPUs (AMD EPYC).", "r²SCAN+SOC single point with band energies (9 atoms, 128 k-points, with a search for the band edges over many further k-points): 23 s on 16 vCPUs (AMD EPYC).", "HSE06+SOC single point with band energies (9 atoms, 100 k-points, bands at 3 k-points): 4.9 min on 32 vCPUs (AMD EPYC).", "r²SCAN single point (9 atoms, 50 k-points): 11 s on 4 vCPUs (AMD EPYC).", "r²SCAN single point (9 atoms, 384 k-points): 13 s on 16 vCPUs (AMD EPYC).", "r²SCAN single point with band energies (9 atoms, 200 k-points, bands at 278 k-points): 19 s on 16 vCPUs (AMD EPYC).", "Together these used 3.2 vCPU-hours."]}}